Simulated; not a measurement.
{"formula": "Ti6NbBi", "space_group": "Amm2", "property": "plasma frequency and Fermi velocity", "method": {"name": "r²SCAN", "program": "The DFT code and BoltzTraP2 26.3.1", "known_error": "In our tests on 28 metals, its plasma frequencies missed the measured ones by 13% in the median and were mostly too high, most of all in the magnets Fe and FeSn, at 1.7 and 2.6 times the measured."}, "notes": ["BoltzTraP2 interpolated the bands from 830 irreducible k-points. The sums over the Fermi surface are at 300 K, without spin–orbit coupling. The plasma frequency is Drude's, unscreened. All electrons are taken to have one mean free path λ, which isn't calculated. Correlations that make electrons heavier are left out.", "These are the figures of the magnetic order that is given, and can change much with that order.", "The remaining notes are on the crystal's structure and ground state.", "r²SCAN can give a metal moments that are too large, or that the real one lacks, and can choose the wrong order."], "values": {"plasma_frequency_eV": 1.63, "rms_fermi_velocity_1e5_m_per_s": 1.41, "resistivity_times_mean_free_path_1e-16_ohm_m2": 28.6, "lowest_plasma_frequency_eV": 0.85, "highest_plasma_frequency_eV": 1.96, "resistivity_times_mean_free_path_along_best_axis_1e-16_ohm_m2": 20.3, "resistivity_times_mean_free_path_along_worst_axis_1e-16_ohm_m2": 77.5}, "structure": {"cell": {"a": 4.577, "b": 6.741, "c": 9.45}, "sites": [["Ti", "2a", 0, 0, 0], ["Ti", "2b", 0.5, 0, 0.2309], ["Ti", "4d", 0, 0.2213, 0.2451], ["Ti", "4e", 0.5, 0.2398, 0.4882], ["Nb", "2a", 0, 0, 0.4909], ["Bi", "2b", 0.5, 0, 0.7426]], "relaxed_in": "r²SCAN", "starting_structure": "a calculated one from the Alexandria database"}, "ground_state": {"method": "r²SCAN", "program": "dft", "energy_above_hull_meV_per_atom": 38, "magnetic_order": "antiferromagnetic"}, "notes_on_the_results": {"notes": ["The plasma frequency is 1.96 eV along b, 1.83 along a and 0.85 along c, with a root mean square of 1.63. On their own k-mesh, these sums have 0.93 states per eV and atom at the Fermi level.", "The resistivity times λ is 20.3 × 10⁻¹⁶ Ω m² along b, 23.3 along a and 77.5 along c, with a harmonic mean of 28.6."]}, "run_times": {"this_property": ["r²SCAN single point with band energies, 8 runs (16 atoms, 324 k-points, spin-polarised): from 66 s (bands at 60 k-points) to 2.9 min (bands at 320 k-points) on 16 vCPUs (AMD EPYC), summing to 15 min.", "BoltzTraP2, band interpolation and Boltzmann transport, 4 runs (16 atoms, 24 bands): from 4 s (60 irreducible k-points) to 8 s (830 irreducible k-points) on 4 vCPUs (AMD EPYC), summing to 21 s.", "Together these used 4.1 vCPU-hours."]}}